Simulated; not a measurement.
{"formula": "RbCuCdSe2", "space_group": "Cmme", "property": "spin–orbit splittings at the band edges", "method": {"name": "r²SCAN with spin–orbit coupling", "program": "dft", "known_error": "In our tests on 11 semiconductors with no atom heavier than tellurium, r²SCAN's split-off energies were typically 5% under the measured ones (in Carrier and Wei, arXiv:cond-mat/0403409), while its gaps are usually too narrow, and its spin splittings have had only one test against measurement (Sakano et al., arXiv:1205.3005)."}, "notes": ["The bands, and so the gap, were made self-consistent with spin–orbit coupling, with no atom moved.", "The crystal has an inversion, which with time reversal keeps every level twofold, so no band's spins are split.", "Coordinates of k are in the reciprocal axes of the conventional cell.", "The remaining notes are on the crystal's structure and ground state.", "r²SCAN+rVV10 puts Cu's and Ag's filled d levels too high, so such a compound's gap is typically 0.6 to 1.1 eV too narrow, and can close."], "structure": {"cell": {"a": 6.465, "b": 14.333, "c": 5.856}, "sites": [["Rb", "4g", 0, 0.25, 0.2426], ["Cu", "4c", 0, 0, 0], ["Cd", "4b", 0.25, 0, 0.5], ["Se", "8m", 0, 0.1153, 0.7377]], "relaxed_in": "r²SCAN+rVV10", "starting_structure": "a calculated one from the Alexandria database"}, "values": {"r²SCAN_gap_without_the_coupling_eV": 1.98, "r²SCAN_gap_with_the_coupling_eV": 1.97, "valence_top_at": "zone-boundary point k = (0, 0, 0.5)", "conduction_bottom_at": "Γ", "valence_spin_splitting_meV": 0, "valence_spin_splitting_coefficient_α_eV_Å": 0, "conduction_spin_splitting_meV": 0, "conduction_spin_splitting_coefficient_α_eV_Å": 0}, "ground_state": {"method": "r²SCAN+rVV10", "program": "dft", "energy_above_hull_meV_per_atom": 41, "magnetic_order": "none"}, "notes_on_the_results": {"notes": ["Without the coupling, neither edge is a threefold level that lies clear of the other bands, so no split-off energy is given.", "The remaining notes are on the crystal's structure and ground state.", "The crystal's relaxation began in space group P2/c with 10 atoms in the primitive cell, and ended within 0.03 Å of the higher symmetry of space group Cmme."]}, "run_times": {"this_property": ["r²SCAN single point, 2 runs (10 atoms): 11 s (36 k-points) and 38 s (150 k-points) on 4 vCPUs (Intel Xeon).", "r²SCAN single point with band energies (10 atoms, 36 k-points, bands at 107 k-points): 7 s on 16 vCPUs (AMD EPYC).", "r²SCAN single point with band energies (10 atoms, 36 k-points, bands at 11 k-points): 17 s on 4 vCPUs (Intel Xeon).", "r²SCAN+SOC single point with band energies (10 atoms, 36 k-points, with a search for the band edges over many further k-points): 13 s on 16 vCPUs (Intel Xeon).", "Together these used 9.7 vCPU-minutes."]}}